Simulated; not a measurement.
{"formula": "LiCaAlF6", "space_group": "P-31c", "property": "relaxed structure and ground state", "method": {"name": "r²SCAN", "program": "VASP 6.6.1", "in_general": "The crystal is relaxed with density functional theory in VASP, a plane-wave PAW code, using r²SCAN, a meta-GGA functional, with spin. DFT starts from a learned potential's guess (PET-MAD or PET-OMat) where that lies near the starting structure, and from the starting structure too where the guess goes far. A few collinear magnetic orders are tried wherever a moment survives, and the relaxation keeps the starting symmetry unless such an order lowers it. All this is at 0 K, for perfectly ordered crystals, without zero-point energy, spin–orbit coupling, a Hubbard U or long-range dispersion forces. VASP gives the energies, forces and stresses, and our own optimiser moves the atoms and the cell, with the stress corrected for the finite cutoff."}, "structure": {"cell": {"a": 4.984, "c": 9.651}, "sites": [["Li", "2c", "1/3", "2/3", 0.25], ["Ca", "2b", 0, 0, 0], ["Al", "2d", "2/3", "1/3", 0.25], ["F", "12i", 0.0284, 0.3754, 0.6434]], "relaxed_in": "r²SCAN", "starting_structure": "a measured one from the Crystallography Open Database", "before_relaxation": {"space_group": "P-31c", "cell": {"a": 5.007, "c": 9.642}, "sites": [["Li", "2c", "1/3", "2/3", 0.25], ["Ca", "2b", 0, 0, 0], ["Al", "2d", "2/3", "1/3", 0.25], ["F", "12i", 0.0311, 0.3769, 0.6434]]}}, "values": {"volume_Å3_per_atom": 11.54, "density_g_per_cm3": 3.01, "formation_energy_eV_per_atom": -3.883, "cohesive_energy_eV_per_atom": 5.25, "band_gap_eV": 8.82, "least_direct_gap_eV": 8.85, "magnetic_order": "none"}, "measured": ["Measured at an unlisted temperature: a = 5.007 Å and c = 9.642 Å (Crystallography Reports 38, 446, 1993; COD 9012618). The relaxed volume is 0.8% smaller. In the measured cell, the relaxed fractional coordinates put every atom within 0.02 Å of its measured place."], "notes_on_the_results": {"notes": ["Relaxed LiCaAlF₆: space group P-31c, 18 atoms in the primitive cell, 11.54 Å³ per atom, 3.01 g/cm³", "Neighbours: Li has 6 F at 1.99 Å [LiF₆ octahedron, angles 77 to 96°]. Ca has 6 F at 2.27 Å [CaF₆ octahedron, angles 87 to 93°]. Al has 6 F at 1.81 Å [AlF₆ octahedron]. F has 1 Al at 1.81 Å, 1 Li at 1.99 Å and 1 Ca at 2.27 Å. The shortest Li–Al distance is 2.88 Å, Li–Ca 3.76 Å and Ca–Al 3.76 Å.", "Formation energy: −3.883 eV per atom, from bcc Li (space group Im-3m), fcc Ca (space group Fm-3m), fcc Al (space group Fm-3m) and F₂ molecules.", "Magnetism: no moments survive from a start with parallel spins.", "Band gap (r²SCAN): 8.82 eV, indirect, from a point near k = (0.24, 0.19, 0.04) to Γ. The least direct gap is 8.85 eV, at Γ. Here k is in the reciprocal axes of the conventional cell."]}, "run_times": {"this_calculation": ["VASP, r²SCAN single point, 2 runs (18 atoms): 4.6 min (108 k-points) and 4.8 min (32 k-points, spin-polarised, light settings) on 4 vCPUs (AMD EPYC).", "The learned potential PET-OMat, finite-difference Hessian to precondition DFT's relaxation (18 atoms): 10 s on 4 vCPUs (AMD EPYC).", "VASP, r²SCAN relaxation (18 atoms, 32 k-points, 3 steps): 3.1 min on 16 vCPUs (AMD EPYC).", "VASP, r²SCAN single point with band energies (18 atoms, 48 k-points, bands at 77 k-points): 3.7 min on 16 vCPUs (AMD EPYC).", "Together these used 2.5 vCPU-hours."]}}